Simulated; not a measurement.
{"formula": "Ir3Se8", "space_group": "R-3", "property": "optical response and colour of a metal", "method": {"name": "r²SCAN", "program": "dft", "known_error": "In our tests on 21 metals, its reflectance near 633 nm missed the measured one by 4 percentage points in the median, but by 19 to 28 in copper, TiN and AuAl₂, and in an earlier test by 38 in VN."}, "notes": ["The spectrum is that of independent particles, without local fields or spin–orbit coupling. The free electrons' damping isn't calculated, but taken as 0.1 eV. The transitions between bands are smeared by 0.1 eV, and their lifetimes, which would smooth peaks and dips, are left out.", "A reflectance is a flat surface's at normal incidence, and the colour is that of its mirror reflection in daylight. They and ε are means over polarisations. The film is free-standing and has that mean ε, and the sunlight is AM1.5G. The sphere is far smaller than the wavelength, and a value for a range is a mean over photon energy.", "The lowest plasmon is taken as the first energy at which ε₁ rises through zero with an ε₂ under 2, or under 5 if that zero is sharp. The strongest peak of energy loss can lie far higher. Over 8 eV ε₁ often grazes zero, so the plasmon can be many eV wide, and another zero could have counted. Its energy hasn't been tested against measurement."], "values": {"unscreened_plasma_energy_of_free_electrons_eV": 2.18, "least_unscreened_plasma_energy_over_polarisations_eV": 1.12, "polarisation_of_plasmon_and_onset": "across c", "lowest_plasmon_eV": 22.09, "interband_onset_eV": null, "reflectance_percent": {"450 nm": 45, "550 nm": 46, "633 nm": 43, "650 nm": 42}, "permittivity_at_633_nm": {"ε1": 20, "ε2": 9.5}, "interband_ε2": {"0.5 eV": 3.2, "0.75 eV": 3.1, "1 eV": 7.3, "1.25 eV": 6.0, "1.5 eV": 6.1, "2 eV": 10, "3 eV": 17, "5 eV": 11}, "colour_CIELAB": {"L*": 73, "a*": -2, "b*": 0, "C*": 2}, "sunlight_absorbed_by_an_opaque_piece_percent": 59, "daylight_through_a_10_nm_film_percent": 26, "width_of_hyperbolic_range_eV": 0.2, "absorption_of_a_small_sphere_in_water_um2_per_um3": {"400 to 700 nm": 6.7, "700 to 1350 nm": 2.7}, "mean_interband_ε2_from_800_to_2500_nm": 5.1}, "structure": {"cell": {"a": 8.519, "c": 10.394}, "sites": [["Ir", "9d", 0.5, 0, 0.5], ["Se", "6c", 0, 0, 0.1264], ["Se", "18f", 0.0101, 0.2571, 0.3733]], "relaxed_in": "r²SCAN", "starting_structure": "a calculated one from the Materials Project"}, "ground_state": {"method": "r²SCAN", "program": "dft", "energy_above_hull_meV_per_atom": 0, "magnetic_order": "none"}, "notes_on_the_results": {"notes": ["The DFT code found the electrons' ground state again for the spectrum, with its own PAW datasets, at the structure that an earlier build had relaxed. The spectrum's ε₁ includes, at each photon energy, the part from the empty bands above those that are summed, and from the atoms' cores where their datasets allow that.", "The free electrons' plasma energy is 2.18 eV (2.5 across c and 1.1 along c). The plasmon is given for light polarised across c, where the crystal conducts best. That polarisation's ε₁ first rises through zero at 0.63 eV, but with an ε₂ of 4.6 that is too damped to count as a plasmon. With such a loss a zero counts only if its width is under a fifth of its energy, and this one's width is 0.13 eV, which depends on the assumed damping. The lowest zero that is sharp, or has little loss, is the plasmon at 22.09 eV.", "Up to 8 eV, the mean ε₂ of the transitions between bands has a local peak of 18 at 2.9 eV. For light polarised across c, the ε₂ of the transitions between bands is already over 1 at 0.3 eV, the lowest energy that is looked at, so no onset is given. A clear window, in which it stays under 1 just above the plasmon, is looked for only where the plasmon lies under 5 eV.", "At 633 nm, depending on the polarisation, it reflects 39% across c and 49% along c, a contrast of 9 points by the unrounded values.", "Between 0.5 and 5 eV, a small sphere of it in water absorbs with its most prominent peak at 0.59 eV, where its cross-section for each volume is 8.1 μm² per μm³ and ε is −3.0 + 5.2i for the polarisation that absorbs most. By 5 eV that cross-section has risen further, to 48. The sphere's plasmon needs ε₁ near −3.5 and a small ε₂.", "From 0.35 eV to 0.55 eV the crystal is hyperbolic: ε₁ is negative for one polarisation and positive for another, and in both larger in size than ε₂. The loss matters least at 0.44 eV, where ε is −20 + 14i across c and 12 + 4.7i along c. Its lower end is set by the positive ε₁, and just beyond it ε is 9.0 + 9.5i along c. Its upper end is set by the negative ε₁, and just beyond it ε is −5.7 + 5.9i across c."]}, "run_times": {"this_property": ["r²SCAN single point with independent-particle optics (11 atoms, 250 k-points, 79 empty bands, k·p interpolation between the k-points): 69 s on 16 vCPUs (Intel Xeon)."]}}